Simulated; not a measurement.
{"formula": "InAsSe3", "space_group": "Cmc2_1", "property": "Seebeck coefficient against doping and temperature", "of": {"carriers": "electrons"}, "method": {"name": "Boltzmann equation at a constant relaxation time, on HSE06's bands with spin–orbit coupling, as our own script fitted them to its levels and r²SCAN's", "program": "The DFT code and BoltzTraP2 26.3.1", "known_error": "In our tests on 16 doped crystals with gaps under 1 eV in r²SCAN, it missed 66 measured coefficients by 20 μV/K in the median, and nine in ten by under 70. Our checks add no k-points between the lines that a note describes, so a value can occasionally be off by several times what they show, above all where many bands cross near an edge, as in a supercell."}, "notes": ["Each mass is that of one parabolic band with as many electrons and the same conductivity or Seebeck coefficient.", "The values without an axis are for grains of all orientations side by side.", "While one sign of carrier conducts, the coefficient depends on how the relaxation time changes with energy, and not on its length. The second set of values has scattering in proportion to the density of states, which in doped crystals missed measurements by more, nearly always falling short, and sometimes had the wrong sign.", "The highest power factor is sought among the dopings of 10¹⁷ to 10²¹ per cm³ that give the coefficient the carriers' own sign, and leave the Fermi level within 0.5 eV of the gap.", "Doping only moves the Fermi level in the static crystal's bands, which is crude at 10²¹ per cm³. Phonon drag and polarons are left out, and whether the crystal can be so doped or so heated isn't calculated."], "caution": "The crystal's structure or ground state is in some doubt; see the notes after the results.", "structure": {"cell": {"a": 3.855, "b": 19.414, "c": 6.598}, "sites": [["In", "4a", 0, 0.162, 0], ["As", "4a", 0, 0.3522, 0.0001], ["Se", "4a", 0, 0.0791, 0.3424], ["Se", "4a", 0, 0.2502, 0.6535], ["Se", "4a", 0, 0.4164, 0.3236]], "relaxed_in": "r²SCAN+rVV10", "starting_structure": "a calculated one from the Alexandria database"}, "values": {"net_doping_per_cm3": [1e+18, 1e+19, 1e+20, 1e+21], "seebeck_coefficient_microvolt_per_K": {"300 K": [-330, -164, -85, -42], "600 K": [-485, -299, -162, -78], "900 K": [-586, -395, -227, -107]}, "seebeck_coefficient_with_scattering_by_density_of_states_microvolt_per_K": {"300 K": [-257, -80, -14, -2], "600 K": [-360, -171, -45, -11], "900 K": [-441, -248, -90, -24]}, "seebeck_coefficient_by_axis_microvolt_per_K": {"a": {"300 K": [null, -176, null, -40], "600 K": [-504, -317, -169, -75], "900 K": [-596, -405, -230, -104]}, "b": {"300 K": [null, null, -42, -27], "600 K": [null, null, -125, -56], "900 K": [null, null, -190, -81]}, "c": {"300 K": [null, null, null, -59], "600 K": [null, null, null, -102], "900 K": [null, null, null, -132]}}, "conductivity_over_relaxation_time_1e18_per_ohm_m_s": {"300 K": [null, null, null, 59], "600 K": [null, null, null, 57], "900 K": [0.081, 0.79, 7.2, 54]}, "conductivity_over_relaxation_time_by_axis_1e18_per_ohm_m_s": {"a": {"300 K": [null, 1.9, null, 120], "600 K": [0.18, 1.7, 16, 110], "900 K": [0.16, 1.6, 15, 110]}, "b": {"300 K": [null, null, 4.1, 24], "600 K": [null, null, 3.8, 21], "900 K": [null, null, 3.2, 19]}, "c": {"300 K": [null, null, null, 36], "600 K": [null, null, null, 35], "900 K": [null, null, null, 34]}}, "undoped_seebeck_coefficient_microvolt_per_K": {"600 K": null, "900 K": null}, "undoped_seebeck_coefficient_with_scattering_by_density_of_states_microvolt_per_K": {"600 K": -833, "900 K": -554}, "undoped_seebeck_coefficient_by_axis_microvolt_per_K": {"a": {"600 K": null, "900 K": -248}, "b": {"600 K": null, "900 K": -559}, "c": {"600 K": null, "900 K": null}}, "undoped_conductivity_over_relaxation_time_1e18_per_ohm_m_s": {"600 K": 8.4e-05, "900 K": 0.0072}, "undoped_conductivity_over_relaxation_time_by_axis_1e18_per_ohm_m_s": {"a": {"600 K": 0.00016, "900 K": 0.014}, "b": {"600 K": null, "900 K": 0.003}, "c": {"600 K": null, "900 K": null}}, "undoped_carriers_of_each_sign_per_cm3": {"600 K": 600000000000000.0, "900 K": 6.1e+16}, "fermi_level_above_the_conduction_band_bottom_eV": {"300 K": [-0.03, 0.05, 0.18, 0.43], "600 K": [-0.13, -0.01, 0.15, 0.41], "900 K": [-0.28, -0.1, 0.1, 0.39]}, "conductivity_mass_in_electron_masses": {"300 K": [null, null, null, 0.47], "600 K": [null, null, null, 0.49], "900 K": [0.35, 0.36, 0.39, 0.52]}, "seebeck_mass_in_electron_masses": {"300 K": [0.28, 0.32, 0.65, 1.4], "600 K": [0.47, 0.51, 0.73, 1.4], "900 K": [0.7, 0.72, 0.87, 1.3]}, "highest_power_factor_over_relaxation_time_1e10_W_per_m_K2_s": {"300 K": null, "600 K": null, "900 K": 63}, "doping_at_that_power_factor_per_cm3": {"300 K": null, "600 K": null, "900 K": 9e+20}, "seebeck_coefficient_at_that_power_factor_microvolt_per_K": {"300 K": null, "600 K": null, "900 K": -113}, "with_a_coefficient_of_at_least_100_microvolt_per_K": {"highest_power_factor_over_relaxation_time_1e10_W_per_m_K2_s": {"300 K": null, "600 K": null}, "doping_at_that_power_factor_per_cm3": {"300 K": null, "600 K": null}, "seebeck_coefficient_at_that_power_factor_microvolt_per_K": {"300 K": null, "600 K": null}}, "gap_of_these_bands_eV": 1.12}, "ground_state": {"method": "r²SCAN+rVV10", "program": "dft", "energy_above_hull_meV_per_atom": 4, "magnetic_order": "none"}, "notes_on_the_results": {"notes": ["The bands are r²SCAN's, corrected by a fit to HSE06's own levels at 54 k-points. Near the edges the fit misses a point that is left out of it by about 4 meV, on average.", "The bands have a gap of 1.12 eV, against a gap of 0.88 eV in r²SCAN with spin–orbit coupling.", "Within 0.3 eV of their bottom, the conduction bands have minima at a point near k = (0, 0.31, 0) (2 valleys, in one spin–orbit branch), at a point near k = (0, 0.33, 0) (2 valleys, in one spin–orbit branch, 0.09 eV higher), at the zone-boundary point k = (0, 1, 0) (one valley, in one spin–orbit branch, 0.14 eV higher), at Γ (one valley, 0.25 eV higher) and further off at other points. Here k is in the reciprocal axes of the conventional cell. Valleys with a barrier of under 15 meV between them count as one. Where the coupling parts the spins, a valley that is named for a point may lie beside it. Where two bands cross, the interpolation can make the crossing look like a valley.", "The sums count the calculated bands' states within 1.2 eV of the band edges, with BoltzTraP2's limit on the Fermi function's argument (fd._FD_XMAX) set to 60. For the second set, our script finds the mean squared velocity at each energy in bins of 0.005 meV, on up to eight randomly shifted k-meshes.", "BoltzTraP2 interpolated the bands from 1,532 k-points that symmetry leaves distinct, and misses further points near the edges by about 2 meV. The crystal's lattice planes lie up to 9.7 Å apart, so each k-point near a band edge was put on a line of 16 across the zone, at right angles to those planes. As a check, the sums were repeated with lines of half as many, and with a Fourier series that is smoother from one line to the next, each time with other random shifts. That changes the given tables of Seebeck coefficients and conductivities by 5% or less, with a coefficient's size taken as at least 86 μV/K and at most 500. Any that it changes by over 5%, or doesn't give, is null, as is an axis's coefficient wherever its conductivity is. So is any mass or power factor that rests on one, or itself changes by over 10%, or whose best doping isn't settled.", "The undoped values hang on the gap, and the coefficient above all on the assumption that electrons and holes have the same relaxation time. At 600 and 900 K they hold only for a perfect crystal, since a real one's defects can outnumber so few carriers. At 300 K so few carriers cross the gap that they aren't given.", "The remaining notes are on the crystal's structure and ground state.", "The crystal's relaxation moved far from the starting structure.", "At its size, the gap in r²SCAN+rVV10 is typically 20 to 40% too narrow, by our tests, and can be under half the real one."]}, "run_times": {"this_property": ["r²SCAN single point, 2 runs (10 atoms): 11 s (36 k-points) and 25 s (144 k-points) on 4 vCPUs (AMD EPYC).", "r²SCAN single point with band energies, 3 runs (10 atoms, 36 k-points): from 12 s (bands at 35 k-points) to 18 s (bands at 66 k-points) on 4 vCPUs (AMD EPYC), summing to 42 s.", "r²SCAN+SOC single point with band energies, 21 runs (10 atoms, 36 k-points): from 21 s (bands at 12 k-points) to 1.9 min (bands at 97 k-points) on 16 vCPUs, summing to 23 min.", "Gaussian-process model of a hybrid's correction to the bands, 4 runs: 3 to 4 s each on 4 vCPUs, summing to 14 s.", "HSE06+SOC single point with band energies, 7 runs (10 atoms, 36 k-points, bands at 6 k-points, light settings): 2.4 to 4.3 min each on 32 vCPUs, summing to 20 min.", "BoltzTraP2, band interpolation and Boltzmann transport, 3 runs (10 atoms, 18 bands): from 30 s (841 irreducible k-points) to 46 s (1,532 irreducible k-points) on 4 vCPUs (AMD EPYC), summing to 1.8 min.", "BoltzTraP2, band interpolation and search for valleys (10 atoms, 18 bands, 469 irreducible k-points): 16 s on 4 vCPUs (AMD EPYC).", "Together these used 17 vCPU-hours."]}}